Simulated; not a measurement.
{"title": "HF turning OH into H₂O, on bare tetragonal SrTiO₃(001), SrO-ended (after 1 HF), with its F going to Sr", "sort": "an anion's removal by an acid", "process": "chemical etching, by neutral molecules or atoms in a vacuum, with no ions, light or solvent", "equation": "*Sr + *OH + HF(g) → *Sr–F + H₂O(g)", "notation": "A star marks an atom that is bound to the rest of the solid, a dot a dangling bond, and (g) one molecule or atom in the gas. A cation is written with every halogen that touches it, shared ones included, and without its other anions, so that isn't its valence.", "surface": "bare tetragonal SrTiO₃(001), SrO-ended. The surface had already been through *Sr + *O + HF(g) → *Sr–F + *O–H. Each earlier step gave the lowest such product that a search found, whatever its barrier.", "molecules": ["HF, hydrogen fluoride"], "series": [{"series": "A molecule parts over two of the surface's atoms (the etchant: HF; the proton's relay: none; the earlier steps: 1 × HF on one anion; the atoms to which its halves are drawn: a cation and OH)", "what_changes": "the surface and its site", "here": "bare tetragonal SrTiO₃(001), SrO-ended; Sr and OH"}, {"series": "A molecule parts over two of the surface's atoms (the etchant: HX; the proton's relay: none; the surface: bare tetragonal SrTiO₃(001), SrO-ended; the earlier steps: 1 × HX on one O; the atoms to which its halves are drawn: Sr and OH)", "what_changes": "the halogen X", "here": "F"}], "method": {"slab": "The slab was cut from the bulk crystal, with 5 planes, of which the lowest 2 are held. Its back is bare and relaxed. For this record DFT relaxed all but the 40 held atoms of the slab's 98 (Sr₂₄Ti₁₆HO₅₆F), in a periodic cell of 11.00 by 11.00 Å at 90° (1.21 nm²) that is 25 Å high.", "dft": "Plane-wave PAW DFT, with a cutoff of 570 eV (around which the plane waves fade out), a 2×2 mesh of k-points shifted from Γ by 0.5 and 0.5 of a step, Gaussian smearing of 0.01 eV and a dipole correction. Each gas is one molecule in a box, at the same cutoff. Structures were converged on r²SCAN+rVV10's own forces, to 0.03 eV/Å unless a doubt says otherwise, by our optimiser, in which a learned potential only chooses the next point. Each energy is then a single point with a search for lower electronic states, magnetic ones included. The values in HSE06-D3(BJ), rev-vdW-DF2, RPBE and ωB97M-V are such single points on r²SCAN+rVV10's structures, and not those methods' own minima or saddles. RPBE has no dispersion term, so can put a state that dispersion binds, as it does a large adsorbed molecule, far too high.", "search": "Paths were searched with the potential PET-MAD (PET-MAD-S 1.6, learned from r²SCAN without spin), with D3(BJ) added. From 4 choices of reacting atoms it relaxed 100 poses with the bonds half made, tried to climb from 6 of them to saddles, and drove the bonds from 10 other starts, and found 10 paths, repeats included. The choices were of these sorts: over two bonded atoms; over two atoms that aren't bonded. 5 of the lowest paths were then tried in DFT. The record gives one that runs downhill from the gas if there is one, and otherwise the lowest, preferring those without side reactions. Each saddle has a negative curvature in DFT, and was followed down on both sides. A lower path, or another reaction altogether, may exist. Any barrier between the gas and the path's start wasn't searched for in DFT. Beside those counts, a second search from 26 new starts, with another learned potential, offered DFT one further path. The lowest product was also sought by a second search, from new starts.", "zero_point_terms": "They are harmonic, from the vibrations of 12 atoms at and around the reacting bonds, with all the others held.", "warnings": "The optimiser's points go through the program's interface for dynamics, which can warn of a trajectory's energy whenever the search jumps to an unrelated structure. A real change of electronic state at a given structure shows against its single point, and is then listed as a doubt."}, "known_errors": ["This sort of step hasn't been checked against measurements. Where 17 saddles from the same search were set against experiments, mostly for small molecules on silicon and metals, r²SCAN+rVV10's energy from the gas was off by 0.38 eV on average (70% of their mean size), and too low in 16.", "In a random 44 steps with a whole barrier, a harder search from another seed moved that by a mean 0.04 eV (3%), and lowered no highest saddle by over 0.05 eV, but in two it found only a barrier 0.3 or 0.5 eV (5 or 48%) higher. Of eight with a partial or stray path, it lowered one by 1.05 eV (75% of those barriers' mean). Of 11 with no barrier, it gave a saddle in one. ", "Energies are electronic ones, extrapolated to no smearing, with no zero-point, thermal or entropy terms and no spin–orbit coupling. They hold for this slab and coverage, and the slab's size wasn't varied for this case.", "A surface that earlier steps prepared may not be in its lowest form. "], "doubts": ["This slab is the plain cut of the crystal's low-temperature form, and leaves out any reconstruction of the real face.", "Some of these results are doubtful; see the notes after them."], "reacting_bonds": {"mechanism_searched": "The molecule's F goes to Sr. Its H goes to OH, which leaves as H₂O.", "site_and_mechanism": "over two bonded atoms", "bonds_to_form": ["Sr81–F99", "O89–H100"], "bonds_to_break": ["F99–H100"], "bonds_free_to_break_or_stay": ["O89–Ti57", "O89–Sr81", "O89–Sr85"]}, "outcome": "One saddle was found on the path. The step's largest rise is from the path's end to the products apart.", "values": [{"quantity": "barrier, for a later part of the step", "definition": "The energy of the saddle less that of the path's start.", "eV": {"r²SCAN+rVV10": 0.18, "HSE06-D3(BJ)": 0.25, "rev-vdW-DF2": 0.22, "RPBE": 0.29, "ωB97M-V": 0.2}, "agreement": "The slab's 4 methods with dispersion span 0.07 eV, or 39% of r²SCAN+rVV10's value.", "zero_point_term_to_add_eV": {"r²SCAN+rVV10": 0.0}}, {"quantity": "saddle's energy from the gas, for a later part of the step", "definition": "The energy of the saddle less that of the reactants apart. It's negative where the saddle lies below the gas's level.", "eV": {"r²SCAN+rVV10": -1.12, "HSE06-D3(BJ)": -1.03, "rev-vdW-DF2": -1.01, "RPBE": -0.95, "ωB97M-V": -1.04}, "agreement": "The slab's 4 methods with dispersion agree on the sign, and span 0.11 eV, or 10% of r²SCAN+rVV10's value. RPBE, without dispersion, has the same sign as r²SCAN+rVV10.", "zero_point_term_to_add_eV": {"r²SCAN+rVV10": 0.08}}, {"quantity": "reverse barrier, for a part of the step", "definition": "The energy of the saddle less that of the path's end.", "eV": {"r²SCAN+rVV10": 0.36, "HSE06-D3(BJ)": 0.3, "rev-vdW-DF2": 0.34, "RPBE": 0.25, "ωB97M-V": 0.37}, "agreement": "The slab's 4 methods with dispersion span 0.07 eV, or 19% of r²SCAN+rVV10's value.", "zero_point_term_to_add_eV": {"r²SCAN+rVV10": 0.0}}, {"quantity": "largest rise", "definition": "Each method's own largest rise from one state to a later one, between the reactants and the products, among the states that it calculated. In r²SCAN+rVV10 it's from the path's end to the products apart.", "eV": {"r²SCAN+rVV10": 1.06, "HSE06-D3(BJ)": 0.99, "rev-vdW-DF2": 0.94, "RPBE": 0.6, "ωB97M-V": 1.01}, "agreement": "The slab's 4 methods with dispersion span 0.12 eV, or 11% of r²SCAN+rVV10's value.", "zero_point_term_to_add_eV": {"r²SCAN+rVV10": -0.09}}, {"quantity": "adsorption energy", "definition": "The energy of the adsorbed complex less that of the reactants apart. It's negative where the gas binds, before it reacts. Only places near the reacting sites were searched.", "eV": {"HSE06-D3(BJ)": -1.18, "rev-vdW-DF2": -1.12, "RPBE": -0.98, "ωB97M-V": -1.13}, "zero_point_term_to_add_eV": {"r²SCAN+rVV10": 0.03}}, {"quantity": "reaction energy", "definition": "The energy of the products apart less that of the reactants apart. It's negative where the step releases energy. The surface after was relaxed from this path's end, and may not be in its lowest form.", "eV": {"r²SCAN+rVV10": -0.42, "HSE06-D3(BJ)": -0.33, "rev-vdW-DF2": -0.42, "RPBE": -0.64, "ωB97M-V": -0.4}, "agreement": "The slab's 4 methods with dispersion agree on the sign, and span 0.09 eV, or 21% of r²SCAN+rVV10's value. RPBE, without dispersion, has the same sign as r²SCAN+rVV10.", "zero_point_term_to_add_eV": {"r²SCAN+rVV10": -0.02}}, {"quantity": "reaction energy before anything leaves", "definition": "The energy of the path's end less that of the reactants apart.", "eV": {"r²SCAN+rVV10": -1.48, "HSE06-D3(BJ)": -1.33, "rev-vdW-DF2": -1.35, "ωB97M-V": -1.41}, "zero_point_term_to_add_eV": {"r²SCAN+rVV10": 0.07}}, {"quantity": "desorption energy of what leaves", "definition": "The energy of the products apart less that of the path's end. It includes the surface's relaxation afterwards, and no barrier to it was searched for.", "eV": {"r²SCAN+rVV10": 1.06, "HSE06-D3(BJ)": 0.99, "rev-vdW-DF2": 0.94, "RPBE": 0.56, "ωB97M-V": 1.01}, "agreement": "The slab's 4 methods with dispersion agree on the sign, and span 0.12 eV, or 11% of r²SCAN+rVV10's value. RPBE, without dispersion, has the same sign as r²SCAN+rVV10.", "zero_point_term_to_add_eV": {"r²SCAN+rVV10": -0.09}}], "notes": ["A separate search over sites and conformers found no product of this equation alone that lies more than 0.05 eV below this path's.", "In the potential, 5 of the 10 paths that were found reached the product with no saddle.", "No rate is given, since the barrier or the vibrations that were calculated don't support one."], "states": {"about": "All of these are r²SCAN+rVV10's, unless a key names another method. An atom's number is its place in the cell, and a bonded neighbour is any atom within about 1.3 times the sum of the covalent radii, which at a saddle can be a mere contact. Energies count from the surface before the step, with any arriving gas far away. An imaginary wavenumber is from DFT's curvature along a direction that the optimiser's model gave, so its size is a lower limit. Stiff vibrations are the harmonic ones above 1300 cm⁻¹, of the atoms around the reacting bonds alone. A slab's gap and edges are those of the whole thin slab at its k-points, surface states and underside included, so they aren't the material's own. Those points omit Γ, so they can overstate even the slab's gap, and serve only to compare states. Where a molecule has no bound empty level, its LUMO is a state of its box. The dipole is the whole cell's, and is positive where its positive end is on top.", "in_order": [{"state": "the surface before the step", "is": "a minimum", "lengths_Å": {"O89–Ti57": 2.24, "O89–Sr81": 2.52, "O89–Sr85": 2.52}, "stiff_vibrations_per_cm": [3331], "bonded_neighbours_Å": {"Ti57": "O53 1.85, O79 1.92, O69 1.93, O74 1.93, O68 1.95, O89 2.24", "Sr81": "8 O at 2.52 to 2.86", "Sr85": "8 O at 2.52 to 2.83", "O89": "H98 0.98, Ti57 2.24, Sr81 2.52, Sr85 2.52"}, "bader_charges_e": {"Ti57": 2.31, "Sr81": 1.62, "Sr85": 1.62, "O89": -1.41}, "gap_eV": {"r²SCAN+rVV10": 2.73, "HSE06-D3(BJ)": 3.87}, "band_edges_from_the_vacuum_eV": {"r²SCAN+rVV10": {"highest_filled": -4.66, "lowest_empty": -1.93}, "HSE06-D3(BJ)": {"highest_filled": -5.32, "lowest_empty": -1.45}}, "dipole_e_Å": -0.37}, {"state": "the arriving gas", "is": "a molecule of HF", "lengths_Å": {"F99–H100": 0.92}, "stiff_vibrations_per_cm": [4095], "bonded_neighbours_Å": {"F99": "H100 0.92", "H100": "F99 0.92"}, "bader_charges_e": {"F99": -0.72, "H100": 0.72}, "homo_lumo_gap_eV": {"r²SCAN+rVV10": 9.73, "HSE06-D3(BJ)": 10.74}}, {"state": "the adsorbed complex", "is": "a minimum off the path, the lowest that was found with the gas whole, which may lie at another site", "lengths_Å": {"F99–H100": 1.07, "F99–Sr83": 2.45, "H100–F97": 1.22}, "stiff_vibrations_per_cm": [1785, 3664], "bonded_neighbours_Å": {"Sr83": "F99 2.45, 8 O at 2.57 to 3.06", "F97": "H100 1.22, Sr86 2.41", "F99": "H100 1.07, Sr83 2.45", "H100": "F99 1.07, F97 1.22"}, "bader_charges_e": {"Sr83": 1.64, "F97": -0.82, "F99": -0.81, "H100": 0.73, "sum over the atoms from the gas": -0.08}, "gap_eV": {"r²SCAN+rVV10": 2.73, "HSE06-D3(BJ)": 3.87}, "dipole_e_Å": -0.73, "other_bonds_since_the_reactants": "Sr83–F99 and F97–H100 formed, and Sr83–F97 parted"}, {"state": "the path's start", "is": "a minimum", "energy_eV": -1.3, "lengths_Å": {"Sr81–F99": 4.26, "O89–H100": 1.02, "F99–H100": 1.5, "O89–Ti57": 4.46, "O89–Sr81": 2.52, "O89–Sr85": 3.58}, "stiff_vibrations_per_cm": [1696, 2817, 3712], "bonded_neighbours_Å": {"Ti57": "O53 1.81, O79 1.92, O74 1.93, O68 1.93, O69 1.93, F97 2.33", "Sr81": "8 O at 2.52 to 2.85", "Sr85": "F99 2.27, O73 2.65, O79 2.67, O90 2.71, O69 2.73, O67 2.78, O95 2.81, O93 2.96", "O89": "H98 0.97, H100 1.02, Sr81 2.52", "F99": "Sr85 2.27", "H100": "O89 1.02"}, "bader_charges_e": {"Ti57": 2.3, "Sr81": 1.64, "Sr85": 1.64, "O89": -1.28, "F99": -0.84, "H100": 0.66, "sum over the atoms from the gas": -0.18}, "gap_eV": {"r²SCAN+rVV10": 2.73, "HSE06-D3(BJ)": 3.87}, "dipole_e_Å": -0.94, "other_bonds_since_the_reactants": "Ti57–F97 and Sr85–F99 formed"}, {"state": "the saddle", "is": "a saddle", "energy_eV": -1.12, "lengths_Å": {"Sr81–F99": 2.87, "O89–H100": 1.0, "F99–H100": 1.59, "O89–Ti57": 4.53, "O89–Sr81": 2.67, "O89–Sr85": 4.37}, "angles_deg": {"H100–F99–Sr81": 69, "O89–Sr81–F99": 53, "F99–H100–O89": 146, "Ti57–O89–H100": 90, "Sr81–O89–H100": 83, "Sr85–O89–H100": 44}, "imaginary_wavenumber_per_cm": 65, "stiff_vibrations_per_cm": [1717, 3205, 3616], "bonded_neighbours_Å": {"Ti57": "O53 1.81, O79 1.92, O74 1.92, O68 1.92, O69 1.95, F97 2.31", "Sr81": "8 O at 2.52 to 2.97, F99 2.87", "Sr85": "F99 2.32, O73 2.63, O79 2.63, O69 2.66, O90 2.71, O95 2.80, O67 2.80, O93 3.00", "O89": "H98 0.97, H100 1.00, Sr81 2.67", "F99": "Sr85 2.32, Sr81 2.87", "H100": "O89 1.00"}, "bader_charges_e": {"Ti57": 2.3, "Sr81": 1.65, "Sr85": 1.64, "O89": -1.26, "F99": -0.85, "H100": 0.64}, "gap_eV": {"r²SCAN+rVV10": 2.72, "HSE06-D3(BJ)": 3.87}, "dipole_e_Å": -0.72, "other_bonds_since_the_reactants": "Ti57–F97 formed"}, {"state": "the path's end", "is": "a minimum", "energy_eV": -1.48, "lengths_Å": {"Sr81–F99": 2.48, "O89–H100": 0.96, "F99–H100": 2.92, "O89–Ti57": 4.38, "O89–Sr81": 3.2, "O89–Sr85": 4.52}, "stiff_vibrations_per_cm": [1650, 2941, 3863], "bonded_neighbours_Å": {"Ti57": "O53 1.82, O68 1.92, O79 1.93, O74 1.93, O69 1.95, F97 2.15", "Sr81": "F99 2.48, O69 2.53, O66 2.65, O91 2.69, O74 2.73, O77 2.78, O94 2.85, O93 2.89", "Sr85": "F99 2.51, F97 2.78, O69 2.57, O73 2.65, O79 2.66, O93 2.82, O90 2.87, O95 2.88, O67 2.96", "O89": "H100 0.96, H98 1.01, Sr86 2.65", "F99": "Sr81 2.48, Sr85 2.51", "H100": "O89 0.96"}, "bader_charges_e": {"Ti57": 2.31, "Sr81": 1.64, "Sr85": 1.66, "O89": -1.26, "F99": -0.85, "H100": 0.56}, "gap_eV": {"r²SCAN+rVV10": 2.72, "HSE06-D3(BJ)": 3.87}, "dipole_e_Å": -0.3, "other_bonds_since_the_reactants": "Ti57–F97, Sr85–F97 and Sr85–F99 formed"}, {"state": "the surface after the step", "is": "a minimum", "lengths_Å": {"Sr81–F99": 2.38}, "bonded_neighbours_Å": {"Ti57": "O53 1.82, O74 1.92, O68 1.93, O79 1.93, O69 1.96, F97 2.21", "Sr81": "F99 2.38, F97 3.07, O69 2.51, O66 2.73, O91 2.76, O94 2.83, O74 2.83, O77 2.83, O93 2.91", "Sr85": "F99 2.37, F97 3.07, O69 2.60, O73 2.63, O79 2.65, O90 2.81, O93 2.81, O95 2.96, O67 2.97", "F99": "Sr85 2.37, Sr81 2.38"}, "bader_charges_e": {"Ti57": 2.31, "Sr81": 1.65, "Sr85": 1.65, "F99": -0.86}, "gap_eV": {"r²SCAN+rVV10": 2.72, "HSE06-D3(BJ)": 3.87}, "band_edges_from_the_vacuum_eV": {"r²SCAN+rVV10": {"highest_filled": -4.73, "lowest_empty": -2.01}, "HSE06-D3(BJ)": {"highest_filled": -5.4, "lowest_empty": -1.53}}, "dipole_e_Å": -0.43, "other_bonds_since_the_reactants": "Ti57–F97, Sr81–F97, Sr85–F97 and Sr85–F99 formed"}, {"state": "the leaving gas", "is": "a molecule of H₂O", "lengths_Å": {"O89–H100": 0.96}, "stiff_vibrations_per_cm": [1643, 3810, 3913], "bonded_neighbours_Å": {"O89": "H100 0.96, H98 0.96", "H100": "O89 0.96"}, "bader_charges_e": {"O89": -1.14, "H100": 0.57}, "homo_lumo_gap_eV": {"r²SCAN+rVV10": 7.22, "HSE06-D3(BJ)": 7.97}}]}, "structures": {"about": "Positions in Å of the reacting groups and the atoms that hold them, with the vacuum along +z. The minima and saddles are r²SCAN+rVV10's. The slab is periodic in its plane, so two bonded atoms may be printed a cell apart.", "the path's start": "O53 11.06 0.05 9.97; Ti57 11.00 0.00 11.78; O68 9.58 -1.30 11.87; O69 12.40 1.29 12.13; O74 12.29 -1.40 12.02; O79 9.70 1.40 12.01; Sr81 13.89 0.01 13.78; Sr85 10.98 2.86 13.85; Sr86 10.96 -2.82 13.67; O89 12.61 0.42 15.92; F97 10.70 -0.27 14.08; H98 11.79 -0.01 15.63; F99 11.39 2.58 16.07; H100 12.25 1.35 16.11", "the saddle": "O53 11.07 0.05 9.97; Ti57 10.99 -0.01 11.78; O68 9.57 -1.30 11.84; O69 12.41 1.29 12.15; O74 12.28 -1.41 12.05; O79 9.71 1.40 12.01; Sr81 13.78 0.10 13.89; Sr85 11.01 2.81 13.82; Sr86 10.96 -2.85 13.68; O89 12.40 -0.68 16.04; F97 10.65 -0.30 14.04; H98 11.60 -0.71 15.49; F99 12.11 1.73 15.55; H100 12.36 0.30 16.20", "the path's end": "O53 11.08 0.01 9.95; Ti57 10.99 -0.01 11.77; O68 9.55 -1.29 11.82; O69 12.42 1.27 12.10; O74 12.27 -1.42 12.07; O79 9.73 1.45 11.90; Sr81 13.80 0.02 13.81; Sr85 11.11 2.64 13.83; Sr86 10.97 -2.76 13.77; O89 11.76 -1.34 15.86; F97 10.60 -0.09 13.88; H98 11.81 -0.34 15.76; F99 12.29 1.11 15.44; H100 12.33 -1.56 16.61"}, "notes_on_the_results": {"doubts": ["At the path's start F99–H100 parted already. No saddle was located for that, and one may lie higher.", "Another proposed path, which might be lower, came to nothing in DFT. It reacted in another way first.", "By the path's start O89 and F97 have already moved by over 1 Å, with Ti57–F97 formed, and Ti57–O89 and Sr85–O89 parted. No saddle was located for that, and one may lie higher."]}, "run_times": ["search for the lowest product with the learned potential PET-MAD and D3(BJ), 2 runs (98 to 100 atoms): 213 to 229 s each on 16 vCPUs (Intel Xeon).", "r²SCAN+rVV10 relaxation, with the learned potential PET-MAD choosing the steps, 11 runs (96 to 100 atoms): 83 to 396 s each on 16 vCPUs (AMD EPYC, Intel Xeon, Intel Xeon 6975P-C).", "r²SCAN+rVV10 single point, with a search for lower electronic states, 14 runs (96 to 100 atoms): 181 to 680 s each on 16 vCPUs (AMD EPYC, Intel Xeon, Intel Xeon 6975P-C).", "r²SCAN+rVV10 relaxation of a molecule in the DFT code, with the learned potential PET-MAD choosing the steps, 2 runs (2 to 3 atoms): 11 to 27 s each on 8 vCPUs (AMD EPYC).", "r²SCAN+rVV10 single point of a molecule in the DFT code, with a search for lower electronic states, 2 runs (2 to 3 atoms): 17 to 28 s each on 8 vCPUs (AMD EPYC).", "relaxations with the learned potential PET-MAD and D3(BJ), 2 runs (97 to 98 atoms): 179 to 188 s each on 8 vCPUs (AMD EPYC).", "search for the step's paths with the learned potential PET-MAD and D3(BJ) (100 atoms): 1,319 s on 16 vCPUs (AMD EPYC).", "starts for a second search with the learned potential PET-MAD and D3(BJ) (100 atoms): 218 s on 8 vCPUs (AMD EPYC).", "searches for saddles and their ends with a learned potential, and not DFT (100 atoms): 34 s on one shared H100.", "single points on a second search's paths with the learned potential PET-MAD and D3(BJ) (100 atoms): 100 s on 4 vCPUs (Intel Xeon).", "r²SCAN+rVV10 search for saddles and their ends in the DFT code, with the learned potential PET-MAD choosing the steps (100 atoms): 6,559 s on 16 vCPUs (Intel Xeon).", "first guesses at the step's saddles with the learned potential PET-MAD and D3(BJ) (100 atoms): 346 s on 16 vCPUs (AMD EPYC).", "relaxations with a learned potential, and not DFT (97 atoms): 39 s on one shared H100.", "checks of the proposed structures with the learned potential PET-MAD and D3(BJ) (100 atoms): 41 s on 8 vCPUs (Intel Xeon).", "rev-vdW-DF2 single point of a molecule in the DFT code, with a search for lower electronic states, 2 runs (2 to 3 atoms): 9 to 18 s each on 8 vCPUs (AMD EPYC).", "RPBE single point of a molecule in the DFT code, with a search for lower electronic states, 2 runs (2 to 3 atoms): 6 to 8 s each on 8 vCPUs (AMD EPYC).", "HSE06-D3(BJ) single point of a molecule in the DFT code, with a search for lower electronic states, 2 runs (2 to 3 atoms): 12 to 18 s each on 8 vCPUs (AMD EPYC).", "ωB97M-V single point of a molecule in the DFT code, with a search for lower electronic states, 2 runs (2 to 3 atoms): 30 to 84 s each on 8 vCPUs (AMD EPYC, Intel Xeon).", "rev-vdW-DF2 single point, with a search for lower electronic states, 2 runs (98 to 100 atoms): 124 to 372 s each on 16 vCPUs (AMD EPYC, Intel Xeon).", "RPBE single point, with a search for lower electronic states, 2 runs (98 to 100 atoms): 90 to 122 s each on 16 vCPUs (AMD EPYC).", "HSE06-D3(BJ) single point, with a search for lower electronic states, 2 runs (98 to 100 atoms): 32 s each on one H100.", "ωB97M-V single point, with a search for lower electronic states, 2 runs (98 to 100 atoms): 80 to 89 s each on one H100.", "rev-vdW-DF2 single points on 4 structures in the DFT code, with a search for lower electronic states (100 atoms): 1,327 s on 16 vCPUs (Intel Xeon).", "RPBE single points on 4 structures in the DFT code, with a search for lower electronic states (100 atoms): 1,101 s on 16 vCPUs (Intel Xeon).", "HSE06-D3(BJ) single points on 4 structures in the DFT code, with a search for lower electronic states (100 atoms): 121 s on one H100.", "ωB97M-V single points on 4 structures in the DFT code, with a search for lower electronic states (100 atoms): 370 s on one H100.", "r²SCAN+rVV10 force constants by finite differences in the DFT code, 6 runs (97 to 100 atoms): 915 to 2,246 s each on 16 vCPUs (AMD EPYC, Intel Xeon).", "r²SCAN+rVV10 force constants by finite differences in the DFT code, 2 runs (2 to 3 atoms): 25 to 46 s each on 8 vCPUs (AMD EPYC)."]}